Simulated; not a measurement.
{"formula": "La2AuTe4", "space_group": "P2_1/m", "property": "Bader charges", "method": {"name": "r²SCAN+rVV10, with Bader's analysis of the density", "program": "our DFT code", "known_error": "In our tests on over 100 crystals, our DFT code's and VASP's mean charges of an element differed by 0.01 e in the median, and by about 0.3 e at most, in perchlorates, where our DFT code's match a calculation with all the electrons."}, "notes": ["Sites are numbered by element in the order of the structure's list, and are given only where an element's atoms differ by 0.05 e or more.", "A Bader charge is not an oxidation state: in a salt it's usually smaller, and in an alloy it also counts how the atoms share the space.", "Our own script averages the atoms' charges, and gives any maximum of the density on a bond between two like atoms of a non-metal or metalloid to those atoms.", "Electrons between the atoms, as in an electride, count as an atom's unless the density has a maximum there.", "The values leave out spin–orbit coupling."], "structure": {"cell": {"a": 7.798, "b": 6.462, "c": 8.999, "beta": 106.67}, "sites": [["La", "2e", 0.2244, 0.25, 0.4322], ["La", "2e", 0.2543, 0.25, 0.9364], ["Au", "2e", 0.7804, 0.25, 0.3223], ["Te", "2e", 0.9238, 0.25, 0.0877], ["Te", "2e", 0.9276, 0.25, 0.6275], ["Te", "4f", 0.4806, 0.509, 0.2495]], "relaxed_in": "r²SCAN+rVV10", "starting_structure": "a calculated one from the Alexandria database"}, "values": {"mean_charges_e": {"La": 1.72, "Au": -0.41, "Te": -0.76}, "charges_of_unlike_sites_e": {"Te1": -0.81, "Te2": -0.82, "Te3": -0.7}, "mean_basin_volumes_Å3": {"La": 23.4, "Au": 24.3, "Te": 36.5}}, "ground_state": {"method": "r²SCAN+rVV10", "program": "our DFT code", "energy_above_hull_meV_per_atom": 95, "magnetic_order": "none"}, "run_times": {"this_property": ["Our DFT code, r²SCAN+rVV10 single point with Bader charges (14 atoms, 200 k-points): 57 s on 16 vCPUs (Intel Xeon)."]}}